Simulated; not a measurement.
{"formula": "Pd2ZnIn4", "space_group": "R-3m", "property": "Bader charges", "method": {"name": "r²SCAN, with Bader's analysis of the density", "program": "our DFT code", "known_error": "In our tests on over 100 crystals, our DFT code's and VASP's mean charges of an element differed by 0.01 e in the median, and by about 0.3 e at most, in perchlorates, where our DFT code's match a calculation with all the electrons."}, "notes": ["A Bader charge is not an oxidation state: in a salt it's usually smaller, and in an alloy it also counts how the atoms share the space.", "Our own script averages the atoms' charges, and gives any maximum of the density on a bond between two like atoms of a non-metal or metalloid to those atoms.", "Electrons between the atoms, as in an electride, count as an atom's unless the density has a maximum there."], "values": {"mean_charges_e": {"Pd": -0.88, "Zn": 0.05, "In": 0.43}, "mean_basin_volumes_Å3": {"Pd": 21.7, "Zn": 17.4, "In": 22.2}}, "structure": {"cell": {"a": 4.374, "c": 27.083}, "sites": [["Pd", "6c", 0, 0, 0.0945], ["Zn", "3a", 0, 0, 0], ["In", "6c", 0, 0, 0.1994], ["In", "6c", 0, 0, 0.3863]], "relaxed_in": "r²SCAN", "starting_structure": "a calculated one from the Alexandria database"}, "ground_state": {"method": "r²SCAN", "program": "our DFT code", "energy_above_hull_meV_per_atom": 79, "magnetic_order": "none"}, "run_times": {"this_property": ["Our DFT code, r²SCAN single point with Bader charges (7 atoms, 722 k-points): 11 s on 4 vCPUs (AMD EPYC)."]}}